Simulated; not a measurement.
{"formula": "Pd6AuH3", "space_group": "P1", "property": "relaxed structure and formation energy", "method": {"name": "r²SCAN", "program": "dft", "known_error": "On compounds other than oxides and halides in our tests, it missed measured formation enthalpies by 0.06 eV per atom and volumes by 1.6% on average. Its competing phases and elements may have used any of our builds. Put on one zero, their energies agreed within 0.13 meV per atom in nine of ten, but about one magnetic run in fifty ended in another state."}, "notes": ["A learned potential took the relaxation's first steps, and DFT finished it. No distortion of lower symmetry was looked for, except any that an order of spins or orbitals brings, so the crystal may be unstable against one.", "The values with spin–orbit coupling rest on a further run, with no atom moved. All the others leave it out.", "The hull is built from a list of measured and predicted phases of these elements, in the same method. Most of those were relaxed by a learned potential and then loosely by DFT, which in a few left the potential's cell as it was.", "In our tests the cohesive energies of 22 transition metals missed by 0.4 eV per atom on average, and a compound carries its elements' errors in proportion.", "The states at the Fermi level are averaged over about 0.1 eV.", "The formation energy leaves out zero-point energy, which matters with so much hydrogen.", "A label such as Pd1 counts that element's sites, in the structure's order.", "The formation energy is relative to fcc Pd (ferromagnetic in r²SCAN, unlike the real metal; the moments lower that metal by about 10 meV per Pd atom), fcc Au and H₂ molecules."], "values": {"formation_energy_eV_per_atom": -0.096, "energy_above_hull_meV_per_atom": 0, "cohesive_energy_eV_per_atom": 3.6, "band_gap_eV": 0.0, "states_at_fermi_level_per_eV_per_atom": 0.28, "unenhanced_sommerfeld_coefficient_mJ_per_K2_per_mol_of_atoms": 0.66, "density_g_per_cm3": 11.82, "volume_Å3_per_atom": 11.78, "magnetic_order": "none", "formation_energy_with_spin_orbit_eV_per_atom": -0.096, "band_gap_with_spin_orbit_eV": 0.0, "states_at_fermi_level_with_spin_orbit_per_eV_per_atom": 0.3, "dimensions_of_bonding": 3, "is_polar": true, "nearest_neighbours_Å": {"Pd–H": 1.75, "Pd–Au": 2.81}, "neighbours": {"Pd1 and Pd4": "2 H at 1.77 to 1.83 Å (73 to 76° apart), 10 Pd at 2.79 to 2.99 Å and 2 Au at 2.85 to 2.88 Å", "Pd2": "1 H at 1.75 Å, 10 Pd at 2.79 to 3.01 Å and 2 Au at 2.83 and 2.89 Å", "Pd3": "2 H at 1.76 and 1.79 Å (101° apart), 10 Pd at 2.79 to 3.01 Å and 2 Au at 2.81 and 2.85 Å", "Pd5": "3 H (1 at 1.83, 1 at 1.88 and 1 at 1.92 Å), 10 Pd at 2.80 to 2.98 Å and 2 Au at 2.84 and 2.89 Å", "Pd6": "2 H at 1.77 and 1.81 Å (175° apart), 10 Pd at 2.82 to 2.95 Å and 2 Au at 2.86 Å", "Au": "12 Pd at 2.81 to 2.89 Å", "H1, H2 and H3": "4 Pd at 1.75 to 1.92 Å [HPd₄ tetrahedron, angles 102 to 117°]"}, "lowest_mixture_of_other_formulas": [{"formula": "Pd3H2", "space_group": "Imm2", "share_of_atoms": 0.75, "formation_energy_eV_per_atom": -0.095, "structure_is_from": "our own calculations"}, {"formula": "PdAu", "space_group": "I4_1/amd", "share_of_atoms": 0.15, "formation_energy_eV_per_atom": -0.111, "structure_is_from": "our own calculations"}, {"formula": "Pd3Au", "space_group": "Pm-3m", "share_of_atoms": 0.1, "formation_energy_eV_per_atom": -0.055, "structure_is_from": "the Materials Project"}], "energy_above_that_mixture_meV_per_atom": -3}, "structure": {"cell": {"a": 4.993, "b": 4.938, "c": 5.006, "alpha": 99.54, "beta": 99.35, "gamma": 99.49}, "sites": [["Pd", "1a", 0, 0, 0], ["Pd", "1a", 0.124, 0.2618, 0.5577], ["Pd", "1a", 0.2887, 0.5539, 0.1534], ["Pd", "1a", 0.4076, 0.8514, 0.7077], ["Pd", "1a", 0.7054, 0.404, 0.8436], ["Pd", "1a", 0.8485, 0.6974, 0.4215], ["Au", "1a", 0.5634, 0.1255, 0.2806], ["H", "1a", 0.3597, 0.5124, 0.812], ["H", "1a", 0.7402, 0.7639, 0.7423], ["H", "1a", 0.9684, 0.661, 0.0984]], "relaxed_in": "r²SCAN", "before_relaxation": {"source": "a calculated one from the Alexandria database", "space_group": "P1", "cell": {"a": 4.989, "b": 5.018, "c": 5.042, "alpha": 99.59, "beta": 98.47, "gamma": 100.29}, "sites": [["Pd", "1a", 0, 0, 0], ["Pd", "1a", 0.1262, 0.2678, 0.5581], ["Pd", "1a", 0.286, 0.5596, 0.1514], ["Pd", "1a", 0.4141, 0.8526, 0.7058], ["Pd", "1a", 0.7071, 0.4083, 0.8435], ["Pd", "1a", 0.8472, 0.7009, 0.4295], ["Au", "1a", 0.5603, 0.132, 0.2747], ["H", "1a", 0.3761, 0.52, 0.8116], ["H", "1a", 0.7795, 0.9766, 0.6829], ["H", "1a", 0.9572, 0.665, 0.0985]]}}, "notes_on_the_results": {"notes": ["Through its 1 to 3 H, each Pd shares edges with 0 to 2 Pd, and corners with 3 to 6 Pd (Pd–H–Pd 102 to 117°). That count leaves out Au.", "No lower state came from starting with parallel spins."]}, "run_times": {"relaxation_and_ground_state": ["The learned potential PET-MAD, first guess at the structure, which DFT may not use (10 atoms): 16 s on 4 vCPUs (AMD EPYC).", "r²SCAN single point (10 atoms, 96 k-points, spin-polarised): 42 s on 4 vCPUs (Intel Xeon).", "r²SCAN single point, 4 runs (10 atoms): from 4 s (315 k-points, light settings) to 51 s (840 k-points) on 16 vCPUs, summing to 87 s.", "r²SCAN relaxation (10 atoms, 360 k-points, 10 steps): 82 s on 16 vCPUs (Intel Xeon).", "r²SCAN single point with band energies (10 atoms, 420 k-points, bands at 1,004 k-points): 45 s on 16 vCPUs (Intel Xeon).", "r²SCAN single point with density of states (10 atoms, 168 k-points, 1,344-point k-mesh for the density of states): 27 s on 16 vCPUs (Intel Xeon).", "r²SCAN+SOC single point with density of states (10 atoms, 168 k-points, 1,344-point k-mesh for the density of states): 2.6 min on 16 vCPUs (Intel Xeon).", "Together these used 1.8 vCPU-hours."]}}